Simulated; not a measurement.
{"material": "perovskite SrZrO₃ with 1 Zn for Zr and 2 Ta for Zr in 8 formula units, in the lowest arrangement found, stress-free", "wanted": "its permittivity, soft modes and gap, as a capacitor's dielectric", "series": ["perovskite SrMO₃ with 1 Zn for M and 2 Ta for M in 8 formula units, in the lowest arrangement found, stress-free: M changes", "perovskite SrZrO₃ with 1 M for Zr and 2 Ta for Zr in 8 formula units, in the lowest arrangement found, stress-free: M changes", "perovskite AZrO₃ with 1 Zn for Zr and 2 Ta for Zr in 8 formula units, in the lowest arrangement found, stress-free: A changes", "perovskite SrZrO₃ with 1 Zn for Zr in 8 formula units, made neutral, in the lowest arrangement found, stress-free: what makes it neutral changes", "perovskite SrZrO₃ with 1 Zn for Zr and 2 M for Zr in 8 formula units, in the lowest arrangement found, stress-free: M changes"], "method": "Plane-wave PAW DFT in VASP 6.6.1 (a patched build, r10), at 0 K and without spin, in a neutral periodic cell, Sr₈Zr₅ZnTa₂O₂₄. It has a cutoff of 600 eV, mostly the GW potentials, a correction for Pulay stress, and 8 k-points, moved a quarter of a step off Γ. The learned potential PET-MAD relaxed all 6 distinct arrangements of the added and missing atoms. It then searched for distortions from 190 shaken starts, and PBEsol relaxed its lowest 3 minima and went on from the lowest. The arrangements had two searches, of which the second and longer favoured symmetric ones, and replaced the first only if PBEsol put it 3 meV per formula unit lower. As the cell repeats, its added Zn and Ta atoms form endless sheets of sites under 4 Å apart. Each functional relaxed the atoms and the lattice itself, and went on downhill wherever a vibration at Γ was unstable, alone or with a strain, whose stiffness was taken from the learned potential. So only distortions with this cell's period were tried. Force constants are by central differences: along all 117 directions in PBEsol, and along the soft and polar ones (20 in r²SCAN+rVV10 and 24 in the LDA) in the others, with PBEsol's between the rest. Optical permittivities and Born charges are by perturbation theory, which VASP doesn't have for meta-GGAs. So each permittivity that is labelled r²SCAN+rVV10 has that functional's structure and forces, but PBEsol's optical part and Born charges on that structure. For fields of 1 MV/cm, the atoms are relaxed at fixed strain under the field's forces on their zero-field Born charges, with the symmetry that the field leaves. Gaps are on a finer mesh through Γ. A hybrid's is for the r²SCAN+rVV10 structure, as PBEsol's gap there plus the hybrid's change from it on a coarse mesh. The dielectric-dependent hybrid is PBE0 with its share of exact exchange set to 1 over PBEsol's mean optical permittivity there. In r²SCAN+rVV10 the force on an atom of Zn has a numerical ripple as it crosses the real-space grid. That was measured by sliding the whole crystal rigidly, at one k-point, and taken off the force constants, though some of it remains in the structure and in the values in a field. ", "definitions": "Permittivities are relative and at fixed strain, for one domain with classical ions at 0 K, and have no part from moving walls, hopping defects or carriers. a, b and c are the conventional axes of the ideal perovskite structure, as this cell deforms them. Where it shears them, values along a, b and c are along the three perpendicular directions that lie nearest to them. A mean is a third of the trace. A numerical range is for every force constant being 0.1 eV/Å² stiffer or softer, and a permittivity is given as over a value where a direction that carries a dipole is too flat to resolve. The permittivity between two fields is the change in electric displacement over the change in field, each applied to the relaxed cell. An axis's soft mode is the lowest transverse vibration that gives at least a tenth of the ions' permittivity along it, or else the one that gives most. Where several give about a tenth, a slight change in the forces can change which that is. A negative frequency is an imaginary one. A polar distortion is one that allows a polarisation which the ions on their ideal sites wouldn't, and may be only a dopant's off-centring. Shifts are from the nearest ideal sites, less the anions' mean shift. Their polarisation has no part from the electrons, and includes that of the atoms that move around a dopant or vacancy, which isn't ferroelectricity. Space groups hold within 0.012 Å, and coordinations are Hoppe's effective ones. A cell's framework is the bonds of the cations on Zr's sites, up to 1.3 times each one's mean length. The cell counts as its phase while it keeps most of the ideal framework's bonds, gains few others, and keeps roughly its shape, so it may be tilted, distorted, or rebuilt around a dopant.", "known_errors": ["Against measurements, where the first method is judged by marks that were set beforehand. In these checks alone, a cell with any polar distortion counts as having a 1/ε of 0, since none of the measured crystals is ferroelectric.", "1/ε of zirconates, hafnates, scandates and like perovskites at room temperature, in r²SCAN+rVV10, PBEsol and the LDA: 22 values are off by a mean 10%, 13% and 11%, or with signs −2.5%, −8% and −2.3% (mark 20%). That passes.", "1/ε between undoped oxides or their axes, in r²SCAN+rVV10, PBEsol and the LDA: 20 changes are off by 23%, 24% and 26% of their mean size (mark 50%); the sign is right in 20, 20 and 20 of 20 (mark 80%). That passes. Scored again afterwards, with each polar cell's own permittivity: 20 changes are off by 24%, 26% and 26% of their mean size; the sign is right in 20, 19 and 20 of 20.", "1/ε with doping or alloying, in rutile, perovskites and MgO, where Al in rutile has only a sign, in r²SCAN+rVV10, PBEsol and the LDA: 7 changes are off by 132%, 122% and 136% of their mean size (mark 50%); the sign is right in 8, 5 and 7 of 10 (mark 80%). That misses. Scored again afterwards, with each polar cell's own permittivity: 7 changes are off by 62%, 72% and 63% of their mean size; the sign is right in 8, 6 and 7 of 10.", "The permittivity in a field has no check against measurements for such oxides.", "Undoped oxides' soft modes at room temperature, in r²SCAN+rVV10, PBEsol and the LDA: 11 values are off by a mean 17%, 27% and 15%, or with signs −14%, −27% and −9% (mark 15%). That misses.", "Undoped oxides' lattice constants at room temperature, in r²SCAN+rVV10, PBEsol and the LDA: 12 values are off by a mean 0.2%, 0.3% and 1.2%, or with signs −0.2%, −0.3% and −1.2% (mark 0.5%). That passes.", "Undoped oxides' optical permittivity, which for the first method is PBEsol's on its structure, in r²SCAN+rVV10, PBEsol and the LDA: 7 values are off by a mean 15%, 16% and 15%, or with signs 15%, 16% and 15% (mark 10%). That misses.", "Undoped oxides' gaps, mostly optical ones, in HSE06, the dielectric-dependent hybrid, r²SCAN+rVV10, PBEsol and the LDA: 18 values are off by a mean 8%, 6%, 29%, 42% and 40%, or with signs −2.6%, 3.0%, −29%, −42% and −40% (mark 10%); 11 changes are off by 38%, 20%, 38%, 48% and 43% of their mean size (mark 50%); the sign is right in 10, 11, 10, 9 and 10 of 11 (mark 80%). That passes.", "A ferroelectric cell's permittivity is that of one frozen domain. So a dopant or strain that makes it more polar can lower it here, and yet raise it at room temperature, by bringing the Curie point nearer. No such permittivity has a check against measurements.", "A finer k-mesh moved a soft mode's force constant by up to 0.1 eV/Å² in rutile, anatase and SrTiO₃, which is about 3% of a permittivity of 100, and 30% of one of 1,000. Equivalent axes can differ by as much. Four cases were repeated whole on finer meshes, which moved their gaps by under 1%.", "In the first 63 repeats in Quantum ESPRESSO, with other potentials, PBEsol's 1/ε differed by a median 3%. Soft crystals differed more: KTaO₃'s permittivity was about 330 here and 2,500 there, and BaO's 109 and 75.", "A doped cell is one arrangement, and not an average over them. So the arrangement, and the cell's shape, can decide the sign of a change, and of a trend with the share.", "The learned potential slightly favours polar forms. Of the first 135 cells that were searched again from another seed, two ended lower, by 1 and 4 meV per formula unit. "], "static_permittivity_along_a_b_c": {"r²SCAN+rVV10": [36.7, 40.0, 40.2], "PBEsol": [38.8, 43.0, 44.3], "LDA": [34.3, 37.6, 40.3]}, "mean_static_permittivity": {"r²SCAN+rVV10": 38.9, "PBEsol": 42.0, "LDA": 37.4}, "principal_static_permittivities": {"r²SCAN+rVV10": [33.7, 35.8, 47.4], "PBEsol": [36.3, 39.0, 50.8], "LDA": [32.1, 34.5, 45.6]}, "optical_permittivity_along_a_b_c": {"PBEsol on the r²SCAN+rVV10 structure": [4.71, 4.7, 4.69], "PBEsol": [4.71, 4.7, 4.69], "LDA": [4.72, 4.71, 4.7]}, "along c (the most polarisable axis in PBEsol)": {"static_permittivity's_numerical_range": {"r²SCAN+rVV10": [38.5, 42.1], "PBEsol": [42.2, 46.9], "LDA": [38.5, 42.6]}, "permittivity_between_fields_of_±1_MV_per_cm": {"r²SCAN+rVV10": 39.9, "PBEsol": 43.9, "LDA": 38.9}, "polarisation_gained_in_each_field_uC_per_cm2": {"r²SCAN+rVV10": [3.44, 3.44], "PBEsol": [3.8, 3.8], "LDA": [3.36, 3.36]}, "energy_stored_in_each_field_J_per_cm3": {"r²SCAN+rVV10": [1.73, 1.73], "PBEsol": [1.89, 1.89], "LDA": [1.66, 1.66]}}, "soft_mode_along_a_b_c_per_cm": {"r²SCAN+rVV10": [207, 198, 207], "PBEsol": [208, 191, 100], "LDA": [160, 89, 103]}, "its_share_of_the_ions'_permittivity": {"r²SCAN+rVV10": [0.13, 0.11, 0.08], "PBEsol": [0.11, 0.08, 0.11], "LDA": [0.1, 0.09, 0.11]}, "the_cell's_lowest_and_highest_optical_vibration_per_cm": {"PBEsol": [63, 809]}, "gap_eV": {"r²SCAN+rVV10": 3.01, "PBEsol": 2.55, "LDA": 2.45, "HSE06": 4.22, "dielectric-dependent hybrid": 4.62}, "dielectric-dependent_hybrid's_share_of_exact_exchange": 0.213, "space_group": {"r²SCAN+rVV10": "P-1", "PBEsol": "P-1", "LDA": "P-1"}, "a_b_c_A": {"r²SCAN+rVV10": [4.053, 4.07, 4.063], "PBEsol": [4.045, 4.064, 4.055], "LDA": [4.011, 4.027, 4.018]}, "angles_deg": {"r²SCAN+rVV10": [90.0, 89.9, 89.8], "PBEsol": [90.0, 89.9, 89.6], "LDA": [90.0, 89.9, 89.6]}, "volume_per_formula_unit_A3": {"r²SCAN+rVV10": 67.02, "PBEsol": 66.65, "LDA": 64.9}, "mean_polar_shift_of_Zr_along_a_b_c_A": {"r²SCAN+rVV10": [0.0, 0.0, 0.0], "PBEsol": [0.0, 0.0, 0.0], "LDA": [0.0, 0.0, 0.0]}, "mean_angle_at_the_anions_that_join_octahedra_deg": {"r²SCAN+rVV10": 158.2, "PBEsol": 157.1, "LDA": 156.4}, "what_explains_them_in_r²SCAN+rVV10": {"by_element": {"Sr": {"mean_bond_A": 2.688, "shortest_bond_A": 2.511, "coordination": 8.4, "largest_shift_A": 0.26, "mean_PBEsol_born_charge_along_a_b_c_e": [2.54, 2.55, 2.5]}, "Zn": {"mean_bond_A": 2.109, "shortest_bond_A": 2.039, "coordination": 5.9, "largest_shift_A": 0.0, "mean_PBEsol_born_charge_along_a_b_c_e": [2.74, 2.83, 2.85]}, "Ta": {"mean_bond_A": 1.987, "shortest_bond_A": 1.949, "coordination": 6.0, "largest_shift_A": 0.0, "mean_PBEsol_born_charge_along_a_b_c_e": [7.09, 6.69, 6.71]}, "Zr": {"mean_bond_A": 2.091, "shortest_bond_A": 2.056, "coordination": 6.0, "largest_shift_A": 0.0, "mean_PBEsol_born_charge_along_a_b_c_e": [5.92, 5.99, 6.0]}, "O": {"largest_shift_A": 0.51, "mean_PBEsol_born_charge_along_a_b_c_e": [-2.78, -2.77, -2.76]}}, "framework's_bonds": {"ideal": 48, "lost": 0, "new": 0}, "valence_edge": {"over_the_mean_potential_at_the_oxygen_cores_eV": 122.61, "elements'_shares": {"O": 0.72, "Zn": 0.24}}, "conduction_edge": {"over_the_mean_potential_at_the_oxygen_cores_eV": 125.61, "elements'_shares": {"Zr": 0.46, "Ta": 0.42, "O": 0.07, "Sr": 0.05}}}, "changes": {"from": "perovskite SrZrO₃, stress-free", "1000 over the mean static permittivity": {"r²SCAN+rVV10": -3.4, "PBEsol": -3.0, "LDA": -3.7, "methods_agree_on_the_sign": "yes"}, "the permittivity between fields of ±1 MV/cm along the most polarisable axis": {"r²SCAN+rVV10": 4.0, "PBEsol": 4.5, "LDA": 3.8, "methods_agree_on_the_sign": "yes"}, "the gap, in eV": {"r²SCAN+rVV10": -1.29, "PBEsol": -1.21, "LDA": -1.35, "HSE06": -1.13, "dielectric-dependent hybrid": -1.15, "methods_agree_on_the_sign": "yes"}}, "r²SCAN+rVV10_structure": {"cell_A": [[8.105, 0.013, 0.004], [0.013, 8.14, 0.001], [0.004, 0.001, 8.127]], "fractional_positions": {"Sr": "0.9902 0.9980 0.0074; 0.0221 0.0193 0.4881; 0.0009 0.4761 0.0108; 0.0175 0.5026 0.4911; 0.4825 0.9974 0.0089; 0.4991 0.0239 0.4892; 0.4779 0.4807 0.0119; 0.5098 0.5020 0.4926", "Zn": "0.2500 0.2500 0.2500", "Ta": "0.2500 0.2500 0.7500; 0.2500 0.7500 0.2500", "Zr": "0.2500 0.7500 0.7500; 0.7500 0.2500 0.2500; 0.7500 0.2500 0.7500; 0.7500 0.7500 0.2500; 0.7500 0.7500 0.7500", "O": "0.2784 0.2315 0.9874; 0.0012 0.2248 0.2241; 0.2776 0.9867 0.2747; 0.2216 0.2685 0.5126; 0.0072 0.2151 0.7780; 0.2863 0.0061 0.7256; 0.2168 0.7805 0.0060; 0.0074 0.7776 0.2895; 0.2224 0.5133 0.2253; 0.2832 0.7195 0.4940; 0.0025 0.7891 0.7062; 0.2137 0.4939 0.7744; 0.7303 0.3015 0.9982; 0.4988 0.2752 0.2759; 0.7239 0.9981 0.2038; 0.7697 0.1985 0.5018; 0.4928 0.2849 0.7220; 0.7153 0.0011 0.7992; 0.8020 0.7145 0.0011; 0.4926 0.7224 0.2105; 0.7761 0.5019 0.2962; 0.6980 0.7855 0.4989; 0.4975 0.7109 0.7938; 0.7847 0.4989 0.7008"}}, "run_times": ["a search with the learned potential PET-MAD (40 atoms): 188 s on 16 vCPUs (AMD EPYC).", "a search with the learned potential PET-MAD (40 atoms): 219 s on 32 vCPUs (Intel Xeon).", "PBEsol relaxation in VASP, 4 runs (40 atoms): 181 to 554 s each on 32 vCPUs (AMD EPYC, Intel Xeon).", "PBEsol forces on displaced atoms in VASP, 8 runs (40 atoms): 1,278 to 2,024 s each on 32 vCPUs (AMD EPYC, Intel Xeon).", "r²SCAN+rVV10 relaxation in VASP (40 atoms): 1,386 s on 32 vCPUs (AMD EPYC).", "PBEsol permittivity and Born charges by perturbation theory in VASP, 2 runs (40 atoms): 1,733 to 2,383 s each on 32 vCPUs (Intel Xeon).", "r²SCAN+rVV10 forces on displaced atoms in VASP, 6 runs (40 atoms): 938 to 1,433 s each on 32 vCPUs (AMD EPYC, Intel Xeon).", "r²SCAN+rVV10 forces on a crystal that slides across the grid in VASP (40 atoms): 1,892 s on 16 vCPUs (AMD EPYC).", "r²SCAN+rVV10 relaxation under constant forces in VASP (40 atoms): 1,671 s on 32 vCPUs (AMD EPYC).", "r²SCAN+rVV10 levels on a fine mesh in VASP (40 atoms): 840 s on 32 vCPUs (AMD EPYC).", "PBEsol relaxation under constant forces in VASP (40 atoms): 264 s on 32 vCPUs (Intel Xeon).", "PBEsol levels on a fine mesh in VASP, 2 runs (40 atoms): 552 to 693 s each on 32 vCPUs (AMD EPYC).", "LDA relaxation in VASP (40 atoms): 646 s on 32 vCPUs (AMD EPYC).", "LDA forces on displaced atoms in VASP, 5 runs (40 atoms): 259 to 1,234 s each on 32 vCPUs (AMD EPYC, Intel Xeon).", "LDA permittivity and Born charges by perturbation theory in VASP (40 atoms): 2,041 s on 32 vCPUs (AMD EPYC).", "LDA relaxation under constant forces in VASP (40 atoms): 384 s on 32 vCPUs (AMD EPYC).", "LDA levels on a fine mesh in VASP (40 atoms): 593 s on 32 vCPUs (AMD EPYC).", "HSE06 single point in VASP (40 atoms): 2,895 s on 32 vCPUs (AMD EPYC).", "dielectric-dependent hybrid single point in VASP (40 atoms): 1,351 s on 32 vCPUs (AMD EPYC)."]}